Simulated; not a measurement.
{"formula": "YMgCuP2", "space_group": "P3m1", "property": "spin–orbit splittings at the band edges", "method": {"name": "r²SCAN with spin–orbit coupling", "program": "dft", "known_error": "In our tests on 11 semiconductors with no atom heavier than tellurium, r²SCAN's split-off energies were typically 5% under the measured ones (in Carrier and Wei, arXiv:cond-mat/0403409), while its gaps are usually too narrow, and its spin splittings have had only one test against measurement (Sakano et al., arXiv:1205.3005)."}, "notes": ["The bands, and so the gap, were made self-consistent with spin–orbit coupling, with no atom moved."], "caution": "The crystal's structure or ground state is in some doubt; see the notes after the results.", "structure": {"cell": {"a": 4.022, "c": 6.752}, "sites": [["Y", "1a", 0, 0, 0], ["Mg", "1b", "1/3", "2/3", 0.3996], ["Cu", "1c", "2/3", "1/3", 0.6759], ["P", "1b", "1/3", "2/3", 0.767], ["P", "1c", "2/3", "1/3", 0.2575]], "relaxed_in": "r²SCAN", "starting_structure": "a calculated one, made by putting other elements into a structure from the Materials Project or the Crystallography Open Database and relaxing it with the learned potential PET-OMat"}, "values": {"r²SCAN_gap_without_the_coupling_eV": 0.39, "r²SCAN_gap_with_the_coupling_eV": 0.38, "valence_top_at": "Γ", "conduction_bottom_at": "L", "valence_spin_splitting_meV": 0, "valence_spin_splitting_coefficient_α_eV_Å": "under 0.05", "conduction_spin_splitting_meV": 0, "conduction_spin_splitting_coefficient_α_eV_Å": "under 0.05"}, "ground_state": {"method": "r²SCAN", "program": "dft", "energy_above_hull_meV_per_atom": 0, "magnetic_order": "none"}, "notes_on_the_results": {"notes": ["Without the coupling, neither edge is a threefold level that lies clear of the other bands, so no split-off energy is given.", "Spins at the valence edge: the band's two branches lie within 1 meV of each other. Near Γ they have no splitting that is linear in k, or one with a coefficient under 0.05 eV Å. The fit gives about 0.029, which is too small to be resolved here.", "Spins at the conduction edge: the band's two branches lie within 1 meV of each other. Near L they have no splitting that is linear in k, or one with a coefficient under 0.05 eV Å. The fit gives about 0.040, which is too small to be resolved here.", "The remaining notes are on the crystal's structure and ground state.", "In r²SCAN, a gap as narrow as this crystal's is often half the real one, or less."]}, "run_times": {"this_property": ["r²SCAN+SOC single point with band energies (5 atoms, 196 k-points, with a search for the band edges over many further k-points): 10 s on 16 vCPUs (AMD EPYC)."]}}